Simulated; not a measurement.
{"material": "amorphous Si₀.₈Nd₀.₂O₁.₉ on 4H-SiC", "family": "amorphous insulators on GaN and silicon carbide", "design": {"channel": "4H-SiC", "host": "Si", "guest": "Nd", "share": 0.2, "nitrogen": 0}, "what": "one periodic stack of amorphous Si₀.₈Nd₀.₂O₁.₉ and 4H-SiC(0001), with two interfaces", "formula": "Nd8C120H24O88Si152", "method": "Quenched from the melt with the learned potential PET-MAD, and partly relaxed in r²SCAN (our DFT code) with the channel's inner planes held. The barriers use this stack's line-up, HSE06 edges for the channel, and dielectric-dependent PBE0 edges for the vibrating glass. The channel is two mirrored halves, whose backs are capped with hydrogen and face each other across a gap.", "check_against_measurements": {"summary": "Barriers for holes were compared with 18 photoemission values from three groups, mostly of simple oxides on GaN. A change of insulator within one group's values was 0.63 eV off, against 1.03 eV for predicting no change, but among the metal oxides alone it was hardly better than predicting no change. Barriers for electrons failed the same check (1.6 eV off, no better than no change), and oxynitrides, the interface's own dipole and the other properties are unchecked.", "properties": {"barrier for holes": {"bar": "missed, with an error in a change of 0.63 eV, where 0.5 was allowed and predicting no change gives 1.03", "least_change_taken_as_resolved": "0.65 eV"}}, "failed": {"barrier for electrons": "an error in a change of 1.63 eV, against a bar of 0.50 and 1.60 for predicting no change"}}, "known_limit": "Against 12 measured cases on GaN and SiC, ten of this method's conduction edges were within about 0.8 eV, as often high as low. MgO's was about 3 eV too low, and that of an oxide of Al and Ti 1.5 eV too high. So a change in the barrier for electrons between insulators was no better than predicting none. Where our DFT code holds a lanthanide's 4f shell in the core, it uses pslibrary's PAW files with an added f projector. That projector was set by agreement with VASP, so a repeat in VASP isn't wholly independent.", "caveats": ["The learned potential treated Nd as La. DFT has Nd with its 4f shell in the core, so the edges leave out any 4f levels.", "By our own rule, a cell is partly crystallised if its cations' strongest Bragg peak is over half a perfect crystal's. Glassy ones have 0.15 to 0.4 of it, and some lie between.", "The hybrid's gaps of these glasses can miss those of real films by about 2 eV either way. Silica's is 9.9 eV against a measured 8.9 (Afanas'ev and Stesmans, 2000), and MgO's barriers on GaN are 2.3 eV for holes and 0.1 for electrons, against a measured 1.2 and 2.8 (Supardan and colleagues, 2019)."], "against_photoemission": "This very pair wasn't compared. In the check's SiO₂ on 4H-SiC, the insulator's conduction edge over the channel's valence edge is 0.13 eV above one group's measured value, and the barrier for holes is 0.88 eV above one group's measured value. This design may miss by another amount.", "quench_ps": 13.8, "partly_crystallised": false, "strongest_bragg_peak_of_the_cations": 0.169, "barriers_ev": {"electrons": 2.058, "holes": 2.747}, "r2scan_gap_at_one_k_point_ev": 2.932, "largest_force_left_ev_angstrom": 0.111, "structure_from_learned_potential": {"lattice_angstrom": [[9.228, 5.328, 0.0], [-9.228, 5.328, 0.0], [0.0, 0.0, 48.496]], "sites_fractional": [["Si", 0.0001, 0.5028, 0.5671], ["Si", 0.1709, 0.8359, 0.564], ["Si", 0.9992, 0.9989, 0.5657], ["Si", 0.1748, 0.3388, 0.5649], ["Si", 0.3329, 0.6673, 0.5631], ["Si", 0.3312, 0.161, 0.5641], ["Si", 0.504, 0.5052, 0.5641], ["Si", 0.6646, 0.8357, 0.5639], ["Si", 0.4975, 0.9981, 0.5631], ["Si", 0.661, 0.3371, 0.5675], ["Si", 0.8363, 0.6704, 0.566], ["Si", 0.843, 0.1673, 0.5681], ["C", 0.1654, 0.6667, 0.552], ["C", 0.3349, 1.0, 0.5503], ["C", 0.1664, 0.1666, 0.5527], ["C", 0.3374, 0.5036, 0.5512], ["C", 0.4994, 0.8347, 0.5503], ["C", 0.4968, 0.3328, 0.5523], ["C", 0.6702, 0.6712, 0.5521], ["C", 0.834, 0.0009, 0.5524], ["C", 0.6703, 0.1695, 0.5559], ["C", 0.8309, 0.4993, 0.5534], ["C", 0.0033, 0.8356, 0.5523], ["C", 0.0035, 0.3361, 0.5538], ["Si", 0.1658, 0.6663, 0.5131], ["Si", 0.3334, 0.9997, 0.5121], ["Si", 0.1664, 0.1665, 0.5134], ["Si", 0.334, 0.5004, 0.5127], ["Si", 0.4998, 0.8335, 0.5122], ["Si", 0.4996, 0.3333, 0.5132], ["Si", 0.6676, 0.6676, 0.5131], ["Si", 0.8336, 0.0004, 0.5134], ["Si", 0.6682, 0.1679, 0.5142], ["Si", 0.8325, 0.4995, 0.514], ["Si", 0.0003, 0.8337, 0.5133], ["Si", 0.0002, 0.3337, 0.514], ["C", 0.1667, 0.5, 0.5003], ["C", 0.3333, 0.8333, 0.5003], ["C", 0.1667, 1.0, 0.5003], ["C", 0.3333, 0.3333, 0.5003], ["C", 0.5, 0.6667, 0.5003], ["C", 0.5, 0.1667, 0.5003], ["C", 0.6667, 0.5, 0.5003], ["C", 0.8333, 0.8333, 0.5003], ["C", 0.6667, 1.0, 0.5003], ["C", 0.8333, 0.3333, 0.5003], ["C", 0.0, 0.6667, 0.5003], ["C", 0.0, 0.1667, 0.5003], ["Si", 0.1667, 0.5, 0.4612], ["Si", 0.3333, 0.8333, 0.4612], ["Si", 0.1667, 1.0, 0.4612], ["Si", 0.3333, 0.3333, 0.4612], ["Si", 0.5, 0.6667, 0.4612], ["Si", 0.5, 0.1667, 0.4612], ["Si", 0.6667, 0.5, 0.4612], ["Si", 0.8333, 0.8333, 0.4612], ["Si", 0.6667, 1.0, 0.4612], ["Si", 0.8333, 0.3333, 0.4612], ["Si", 0.0, 0.6667, 0.4612], ["Si", 0.0, 0.1667, 0.4612], ["C", 0.1667, 0.6667, 0.4482], ["C", 0.3333, 0.0, 0.4482], ["C", 0.1667, 0.1667, 0.4482], ["C", 0.3333, 0.5, 0.4482], ["C", 0.5, 0.8333, 0.4482], ["C", 0.5, 0.3333, 0.4482], ["C", 0.6667, 0.6667, 0.4482], ["C", 0.8333, 0.0, 0.4482], ["C", 0.6667, 0.1667, 0.4482], ["C", 0.8333, 0.5, 0.4482], ["C", 0.0, 0.8333, 0.4482], ["C", 0.0, 0.3333, 0.4482], ["Si", 0.1667, 0.6667, 0.4093], ["Si", 0.3333, 0.0, 0.4093], ["Si", 0.1667, 0.1667, 0.4093], ["Si", 0.3333, 0.5, 0.4093], ["Si", 0.5, 0.8333, 0.4093], ["Si", 0.5, 0.3333, 0.4093], ["Si", 0.6667, 0.6667, 0.4093], ["Si", 0.8333, 0.0, 0.4093], ["Si", 0.6667, 0.1667, 0.4093], ["Si", 0.8333, 0.5, 0.4093], ["Si", 0.0, 0.8333, 0.4093], ["Si", 0.0, 0.3333, 0.4093], ["C", 1.0, 0.5, 0.3965], ["C", 0.1667, 0.8333, 0.3965], ["C", 0.0, 0.0, 0.3965], ["C", 0.1667, 0.3333, 0.3965], ["C", 0.3333, 0.6667, 0.3965], ["C", 0.3333, 0.1667, 0.3965], ["C", 0.5, 0.5, 0.3965], ["C", 0.6667, 0.8333, 0.3965], ["C", 0.5, 1.0, 0.3965], ["C", 0.6667, 0.3333, 0.3965], ["C", 0.8333, 0.6667, 0.3965], ["C", 0.8333, 0.1667, 0.3965], ["Si", 1.0, 0.5, 0.3574], ["Si", 0.1667, 0.8333, 0.3574], ["Si", 0.0, 0.0, 0.3574], ["Si", 0.1667, 0.3333, 0.3574], ["Si", 0.3333, 0.6667, 0.3574], ["Si", 0.3333, 0.1667, 0.3574], ["Si", 0.5, 0.5, 0.3574], ["Si", 0.6667, 0.8333, 0.3574], ["Si", 0.5, 1.0, 0.3574], ["Si", 0.6667, 0.3333, 0.3574], ["Si", 0.8333, 0.6667, 0.3574], ["Si", 0.8333, 0.1667, 0.3574], ["C", 0.1667, 0.6667, 0.3444], ["C", 0.3333, 0.0, 0.3444], ["C", 0.1667, 0.1667, 0.3444], ["C", 0.3333, 0.5, 0.3444], ["C", 0.5, 0.8333, 0.3444], ["C", 0.5, 0.3333, 0.3444], ["C", 0.6667, 0.6667, 0.3444], ["C", 0.8333, 0.0, 0.3444], ["C", 0.6667, 0.1667, 0.3444], ["C", 0.8333, 0.5, 0.3444], ["C", 0.0, 0.8333, 0.3444], ["C", 0.0, 0.3333, 0.3444], ["H", 0.1667, 0.6667, 0.3223], ["H", 0.3333, 0.0, 0.3223], ["H", 0.1667, 0.1667, 0.3223], ["H", 0.3333, 0.5, 0.3223], ["H", 0.5, 0.8333, 0.3223], ["H", 0.5, 0.3333, 0.3223], ["H", 0.6667, 0.6667, 0.3223], ["H", 0.8333, 0.0, 0.3223], ["H", 0.6667, 0.1667, 0.3223], ["H", 0.8333, 0.5, 0.3223], ["H", 0.0, 0.8333, 0.3223], ["H", 0.0, 0.3333, 0.3223], ["Si", 0.9966, 0.4995, 0.0002], ["Si", 0.1626, 0.8309, 0.0009], ["Si", 0.9971, 0.0059, 0.0011], ["Si", 0.1694, 0.3398, 0.0009], ["Si", 0.3327, 0.668, 0.0012], ["Si", 0.3237, 0.1646, 0.9987], ["Si", 0.4973, 0.5024, 0.0005], ["Si", 0.6636, 0.8389, 0.9996], ["Si", 0.4972, 0.0031, 0.0019], ["Si", 0.6641, 0.3385, 0.9979], ["Si", 0.8308, 0.6707, 0.9988], ["Si", 0.8294, 0.1686, 0.0015], ["C", 0.1644, 0.6656, 0.0132], ["C", 0.3288, 0.0013, 0.0125], ["C", 0.1649, 0.1707, 0.0135], ["C", 0.3337, 0.5032, 0.0145], ["C", 0.4975, 0.8353, 0.0137], ["C", 0.4942, 0.3325, 0.0114], ["C", 0.664, 0.6704, 0.0121], ["C", 0.8299, 0.0013, 0.0137], ["C", 0.6643, 0.1721, 0.0135], ["C", 0.8316, 0.5033, 0.0124], ["C", 0.998, 0.8367, 0.0126], ["C", 0.9991, 0.3341, 0.0127], ["Si", 0.1661, 0.6663, 0.0521], ["Si", 0.3326, 0.0007, 0.0519], ["Si", 0.1669, 0.1677, 0.0522], ["Si", 0.3337, 0.5004, 0.0526], ["Si", 0.4998, 0.8333, 0.0523], ["Si", 0.4988, 0.3328, 0.0512], ["Si", 0.6662, 0.6675, 0.0516], ["Si", 0.8325, 0.9998, 0.0523], ["Si", 0.6664, 0.1683, 0.0521], ["Si", 0.8328, 0.5004, 0.0514], ["Si", 0.9994, 0.8336, 0.0518], ["Si", 0.9998, 0.3333, 0.052], ["C", 0.1667, 0.5, 0.0648], ["C", 0.3333, 0.8333, 0.0648], ["C", 0.1667, 1.0, 0.0648], ["C", 0.3333, 0.3333, 0.0648], ["C", 0.5, 0.6667, 0.0648], ["C", 0.5, 0.1667, 0.0648], ["C", 0.6667, 0.5, 0.0648], ["C", 0.8333, 0.8333, 0.0648], ["C", 0.6667, 1.0, 0.0648], ["C", 0.8333, 0.3333, 0.0648], ["C", 0.0, 0.6667, 0.0648], ["C", 0.0, 0.1667, 0.0648], ["Si", 0.1667, 0.5, 0.1038], ["Si", 0.3333, 0.8333, 0.1038], ["Si", 0.1667, 1.0, 0.1038], ["Si", 0.3333, 0.3333, 0.1038], ["Si", 0.5, 0.6667, 0.1038], ["Si", 0.5, 0.1667, 0.1038], ["Si", 0.6667, 0.5, 0.1038], ["Si", 0.8333, 0.8333, 0.1038], ["Si", 0.6667, 1.0, 0.1038], ["Si", 0.8333, 0.3333, 0.1038], ["Si", 0.0, 0.6667, 0.1038], ["Si", 0.0, 0.1667, 0.1038], ["C", 0.1667, 0.6667, 0.1168], ["C", 0.3333, 0.0, 0.1168], ["C", 0.1667, 0.1667, 0.1168], ["C", 0.3333, 0.5, 0.1168], ["C", 0.5, 0.8333, 0.1168], ["C", 0.5, 0.3333, 0.1168], ["C", 0.6667, 0.6667, 0.1168], ["C", 0.8333, 0.0, 0.1168], ["C", 0.6667, 0.1667, 0.1168], ["C", 0.8333, 0.5, 0.1168], ["C", 0.0, 0.8333, 0.1168], ["C", 0.0, 0.3333, 0.1168], ["Si", 0.1667, 0.6667, 0.1558], ["Si", 0.3333, 0.0, 0.1558], ["Si", 0.1667, 0.1667, 0.1558], ["Si", 0.3333, 0.5, 0.1558], ["Si", 0.5, 0.8333, 0.1558], ["Si", 0.5, 0.3333, 0.1558], ["Si", 0.6667, 0.6667, 0.1558], ["Si", 0.8333, 0.0, 0.1558], ["Si", 0.6667, 0.1667, 0.1558], ["Si", 0.8333, 0.5, 0.1558], ["Si", 0.0, 0.8333, 0.1558], ["Si", 0.0, 0.3333, 0.1558], ["C", 1.0, 0.5, 0.1686], ["C", 0.1667, 0.8333, 0.1686], ["C", 0.0, 0.0, 0.1686], ["C", 0.1667, 0.3333, 0.1686], ["C", 0.3333, 0.6667, 0.1686], ["C", 0.3333, 0.1667, 0.1686], ["C", 0.5, 0.5, 0.1686], ["C", 0.6667, 0.8333, 0.1686], ["C", 0.5, 1.0, 0.1686], ["C", 0.6667, 0.3333, 0.1686], ["C", 0.8333, 0.6667, 0.1686], ["C", 0.8333, 0.1667, 0.1686], ["Si", 1.0, 0.5, 0.2077], ["Si", 0.1667, 0.8333, 0.2077], ["Si", 0.0, 0.0, 0.2077], ["Si", 0.1667, 0.3333, 0.2077], ["Si", 0.3333, 0.6667, 0.2077], ["Si", 0.3333, 0.1667, 0.2077], ["Si", 0.5, 0.5, 0.2077], ["Si", 0.6667, 0.8333, 0.2077], ["Si", 0.5, 1.0, 0.2077], ["Si", 0.6667, 0.3333, 0.2077], ["Si", 0.8333, 0.6667, 0.2077], ["Si", 0.8333, 0.1667, 0.2077], ["C", 0.1667, 0.6667, 0.2207], ["C", 0.3333, 0.0, 0.2207], ["C", 0.1667, 0.1667, 0.2207], ["C", 0.3333, 0.5, 0.2207], ["C", 0.5, 0.8333, 0.2207], ["C", 0.5, 0.3333, 0.2207], ["C", 0.6667, 0.6667, 0.2207], ["C", 0.8333, 0.0, 0.2207], ["C", 0.6667, 0.1667, 0.2207], ["C", 0.8333, 0.5, 0.2207], ["C", 0.0, 0.8333, 0.2207], ["C", 0.0, 0.3333, 0.2207], ["H", 0.1667, 0.6667, 0.2427], ["H", 0.3333, 0.0, 0.2427], ["H", 0.1667, 0.1667, 0.2427], ["H", 0.3333, 0.5, 0.2427], ["H", 0.5, 0.8333, 0.2427], ["H", 0.5, 0.3333, 0.2427], ["H", 0.6667, 0.6667, 0.2427], ["H", 0.8333, 0.0, 0.2427], ["H", 0.6667, 0.1667, 0.2427], ["H", 0.8333, 0.5, 0.2427], ["H", 0.0, 0.8333, 0.2427], ["H", 0.0, 0.3333, 0.2427], ["O", 0.044, 0.3359, 0.7454], ["O", 0.3839, 0.2667, 0.734], ["O", 0.6619, 0.355, 0.9649], ["O", 0.4623, 0.1072, 0.6395], ["O", 0.1828, 0.7483, 0.8071], ["O", 0.2628, 0.8288, 0.9185], ["Si", 0.0572, 0.1875, 0.8954], ["O", 0.1822, 0.8961, 0.8717], ["O", 0.7227, 0.5822, 0.8832], ["Si", 0.6961, 0.5212, 0.6768], ["Nd", 0.2249, 0.5517, 0.8289], ["O", 0.2281, 0.9183, 0.6457], ["Nd", 0.5426, 0.6005, 0.7332], ["O", 0.3069, 0.3811, 0.6952], ["O", 0.9815, 0.4858, 0.8129], ["O", 0.1119, 0.5956, 0.7626], ["Si", 0.4861, 0.8216, 0.6103], ["O", 0.0538, 0.0646, 0.8748], ["O", 0.4268, 0.9611, 0.6887], ["O", 0.0039, 0.0301, 0.9677], ["Si", 0.8599, 0.988, 0.7955], ["O", 0.8486, 0.3605, 0.9209], ["O", 0.7732, 0.136, 0.7265], ["Nd", 0.7109, 0.345, 0.8052], ["O", 0.0903, 0.6993, 0.705], ["O", 0.387, 0.3277, 0.6341], ["O", 0.8953, 0.1457, 0.9032], ["O", 0.871, 0.1589, 0.6015], ["O", 0.1982, 0.3661, 0.9671], ["Si", 0.2638, 0.5002, 0.6808], ["O", 0.1601, 0.8142, 0.9677], ["O", 0.5736, 0.122, 0.8322], ["O", 0.1405, 0.5097, 0.921], ["O", 0.3278, 0.1277, 0.5973], ["O", 0.8802, 0.4186, 0.7205], ["Si", 0.1677, 0.1702, 0.8098], ["O", 0.2965, 0.9927, 0.7542], ["O", 0.9998, 0.1306, 0.8084], ["O", 0.337, 0.6511, 0.9673], ["O", 0.8477, 0.6805, 0.5991], ["O", 0.7986, 0.2931, 0.7696], ["Si", 0.3371, 0.5113, 0.9535], ["O", 0.9908, 0.9971, 0.5994], ["Si", 0.9389, 0.0796, 0.6219], ["Si", 0.2379, 0.3357, 0.6294], ["O", 0.2064, 0.3569, 0.5977], ["O", 0.4847, 0.2147, 0.7824], ["O", 0.6538, 0.0604, 0.9243], ["Nd", 0.3146, 0.8061, 0.7247], ["O", 0.6595, 0.9604, 0.8618], ["Si", 0.3706, 0.361, 0.8556], ["O", 0.9093, 0.637, 0.7804], ["Si", 0.3492, 0.16, 0.761], ["O", 0.6592, 0.6255, 0.7761], ["Si", 0.2544, 0.5141, 0.8956], ["Si", 0.1754, 0.4814, 0.7596], ["O", 0.3198, 0.1347, 0.6842], ["Si", 0.1229, 0.8042, 0.9356], ["Si", 0.691, 0.9866, 0.7448], ["Si", 0.285, 0.8345, 0.8856], ["O", 0.6615, 0.5045, 0.6438], ["O", 0.7769, 0.6035, 0.8252], ["Si", 0.6574, 0.0157, 0.9556], ["O", 0.7002, 0.2096, 0.8799], ["Nd", 0.408, 0.9567, 0.7974], ["O", 0.5344, 0.4282, 0.8442], ["Si", 0.0443, 0.6203, 0.7912], ["O", 0.1923, 0.8528, 0.5981], ["Si", 0.1869, 0.0467, 0.8623], ["Si", 0.5916, 0.0667, 0.8619], ["Si", 0.8017, 0.6853, 0.7944], ["Si", 0.1375, 0.0808, 0.9463], ["Si", 0.366, 0.0304, 0.6671], ["O", 0.8073, 0.1524, 0.9679], ["O", 0.8246, 0.0027, 0.7641], ["O", 0.6303, 0.3443, 0.6011], ["O", 0.5103, 0.0025, 0.9684], ["O", 0.1843, 0.0488, 0.8286], ["O", 0.5209, 0.5154, 0.5977], ["O", 0.2563, 0.3158, 0.8296], ["O", 0.2603, 0.4714, 0.6479], ["O", 0.7134, 0.9456, 0.812], ["O", 0.367, 0.4999, 0.8698], ["O", 0.9979, 0.4877, 0.9668], ["Nd", 0.6969, 0.5254, 0.9315], ["O", 0.8219, 0.6762, 0.9658], ["O", 0.2616, 0.6677, 0.879], ["O", 0.095, 0.9354, 0.9284], ["O", 0.4791, 0.8264, 0.6421], ["O", 0.4655, 0.9648, 0.5981], ["O", 0.5626, 0.3865, 0.6939], ["O", 0.2235, 0.454, 0.789], ["O", 0.6379, 0.8485, 0.7242], ["O", 0.1459, 0.1938, 0.9232], ["O", 0.6372, 0.8431, 0.5974], ["O", 0.4396, 0.9672, 0.8775], ["Si", 0.5474, 0.4135, 0.6192], ["O", 0.2868, 0.1434, 0.9648], ["Si", 0.8747, 0.2955, 0.741], ["O", 0.6994, 0.6615, 0.6898], ["Si", 0.9872, 0.533, 0.6978], ["O", 0.3483, 0.681, 0.5968], ["O", 0.3196, 0.5782, 0.7415], ["O", 0.1264, 0.3508, 0.883], ["O", 0.6611, 0.8694, 0.9657], ["O", 0.8291, 0.9795, 0.645], ["Si", 0.6111, 0.8439, 0.8368], ["Nd", 0.6418, 0.8573, 0.6741], ["Nd", 0.9953, 0.6741, 0.6296], ["O", 0.5447, 0.953, 0.7609], ["O", 0.6417, 0.7186, 0.8466], ["O", 0.3699, 0.5244, 0.9205], ["O", 0.2254, 0.1742, 0.7792], ["O", 0.8941, 0.8576, 0.7996], ["O", 0.4823, 0.5083, 0.9659], ["O", 0.3937, 0.6548, 0.6907], ["Si", 0.7791, 0.1975, 0.9075], ["O", 0.006, 0.5201, 0.6003], ["O", 0.0982, 0.4757, 0.6866], ["Si", 0.3316, 0.0007, 0.6163], ["O", 0.0891, 0.192, 0.6384], ["Si", 0.6754, 0.5892, 0.8525], ["Si", 0.9974, 0.4943, 0.9338], ["Si", 0.3871, 0.2861, 0.7002], ["O", 0.9884, 0.6421, 0.9266], ["O", 0.8587, 0.5282, 0.6758], ["O", 0.4466, 0.7829, 0.8269], ["O", 0.3271, 0.2076, 0.8715]]}, "structure_after_r2scan": {"lattice_angstrom": [[9.228, 5.328, 0.0], [-9.228, 5.328, 0.0], [0.0, 0.0, 48.496]], "sites_fractional": [["Si", 0.0005, 0.4999, 0.5669], ["Si", 0.1702, 0.8328, 0.5639], ["Si", 0.9988, 0.9966, 0.5654], ["Si", 0.1756, 0.3359, 0.5652], ["Si", 0.3334, 0.6646, 0.5632], ["Si", 0.3309, 0.1576, 0.5644], ["Si", 0.505, 0.5023, 0.5645], ["Si", 0.6649, 0.8335, 0.5637], ["Si", 0.4973, 0.995, 0.5632], ["Si", 0.6615, 0.3333, 0.5671], ["Si", 0.8367, 0.6678, 0.5662], ["Si", 0.8431, 0.1646, 0.5681], ["C", 0.166, 0.6644, 0.552], ["C", 0.335, 0.9974, 0.5504], ["C", 0.1668, 0.1643, 0.5527], ["C", 0.3379, 0.5011, 0.5515], ["C", 0.4994, 0.8324, 0.5502], ["C", 0.4966, 0.3298, 0.5523], ["C", 0.6703, 0.6688, 0.5522], ["C", 0.834, 0.9988, 0.5522], ["C", 0.6702, 0.1664, 0.5558], ["C", 0.8313, 0.4969, 0.5534], ["C", 0.0029, 0.8333, 0.5523], ["C", 0.0041, 0.3336, 0.5539], ["Si", 0.166, 0.6659, 0.5132], ["Si", 0.3334, 0.9993, 0.5123], ["Si", 0.1666, 0.1662, 0.5135], ["Si", 0.3342, 0.5001, 0.5129], ["Si", 0.4996, 0.8331, 0.5122], ["Si", 0.4992, 0.3327, 0.5134], ["Si", 0.6677, 0.6672, 0.5133], ["Si", 0.8336, 0.0001, 0.5134], ["Si", 0.6682, 0.1672, 0.5143], ["Si", 0.8326, 0.4992, 0.5141], ["Si", 0.0003, 0.8332, 0.5134], ["Si", 0.0005, 0.3333, 0.5141], ["C", 0.1667, 0.5, 0.5003], ["C", 0.3333, 0.8333, 0.5003], ["C", 0.1667, 1.0, 0.5003], ["C", 0.3333, 0.3333, 0.5003], ["C", 0.5, 0.6667, 0.5003], ["C", 0.5, 0.1667, 0.5003], ["C", 0.6667, 0.5, 0.5003], ["C", 0.8333, 0.8333, 0.5003], ["C", 0.6667, 1.0, 0.5003], ["C", 0.8333, 0.3333, 0.5003], ["C", 0.0, 0.6667, 0.5003], ["C", 0.0, 0.1667, 0.5003], ["Si", 0.1667, 0.5, 0.4612], ["Si", 0.3333, 0.8333, 0.4612], ["Si", 0.1667, 1.0, 0.4612], ["Si", 0.3333, 0.3333, 0.4612], ["Si", 0.5, 0.6667, 0.4612], ["Si", 0.5, 0.1667, 0.4612], ["Si", 0.6667, 0.5, 0.4612], ["Si", 0.8333, 0.8333, 0.4612], ["Si", 0.6667, 1.0, 0.4612], ["Si", 0.8333, 0.3333, 0.4612], ["Si", 0.0, 0.6667, 0.4612], ["Si", 0.0, 0.1667, 0.4612], ["C", 0.1667, 0.6667, 0.4482], ["C", 0.3333, 0.0, 0.4482], ["C", 0.1667, 0.1667, 0.4482], ["C", 0.3333, 0.5, 0.4482], ["C", 0.5, 0.8333, 0.4482], ["C", 0.5, 0.3333, 0.4482], ["C", 0.6667, 0.6667, 0.4482], ["C", 0.8333, 0.0, 0.4482], ["C", 0.6667, 0.1667, 0.4482], ["C", 0.8333, 0.5, 0.4482], ["C", 0.0, 0.8333, 0.4482], ["C", 0.0, 0.3333, 0.4482], ["Si", 0.1667, 0.6667, 0.4093], ["Si", 0.3333, 0.0, 0.4093], ["Si", 0.1667, 0.1667, 0.4093], ["Si", 0.3333, 0.5, 0.4093], ["Si", 0.5, 0.8333, 0.4093], ["Si", 0.5, 0.3333, 0.4093], ["Si", 0.6667, 0.6667, 0.4093], ["Si", 0.8333, 0.0, 0.4093], ["Si", 0.6667, 0.1667, 0.4093], ["Si", 0.8333, 0.5, 0.4093], ["Si", 0.0, 0.8333, 0.4093], ["Si", 0.0, 0.3333, 0.4093], ["C", 1.0, 0.5, 0.3965], ["C", 0.1667, 0.8333, 0.3965], ["C", 0.0, 0.0, 0.3965], ["C", 0.1667, 0.3333, 0.3965], ["C", 0.3333, 0.6667, 0.3965], ["C", 0.3333, 0.1667, 0.3965], ["C", 0.5, 0.5, 0.3965], ["C", 0.6667, 0.8333, 0.3965], ["C", 0.5, 1.0, 0.3965], ["C", 0.6667, 0.3333, 0.3965], ["C", 0.8333, 0.6667, 0.3965], ["C", 0.8333, 0.1667, 0.3965], ["Si", 1.0, 0.5, 0.3574], ["Si", 0.1667, 0.8333, 0.3574], ["Si", 0.0, 0.0, 0.3574], ["Si", 0.1667, 0.3333, 0.3574], ["Si", 0.3333, 0.6667, 0.3574], ["Si", 0.3333, 0.1667, 0.3574], ["Si", 0.5, 0.5, 0.3574], ["Si", 0.6667, 0.8333, 0.3574], ["Si", 0.5, 1.0, 0.3574], ["Si", 0.6667, 0.3333, 0.3574], ["Si", 0.8333, 0.6667, 0.3574], ["Si", 0.8333, 0.1667, 0.3574], ["C", 0.1667, 0.6667, 0.3444], ["C", 0.3333, 0.0, 0.3444], ["C", 0.1667, 0.1667, 0.3444], ["C", 0.3333, 0.5, 0.3444], ["C", 0.5, 0.8333, 0.3444], ["C", 0.5, 0.3333, 0.3444], ["C", 0.6667, 0.6667, 0.3444], ["C", 0.8333, 0.0, 0.3444], ["C", 0.6667, 0.1667, 0.3444], ["C", 0.8333, 0.5, 0.3444], ["C", 0.0, 0.8333, 0.3444], ["C", 0.0, 0.3333, 0.3444], ["H", 0.1667, 0.6667, 0.3223], ["H", 0.3333, 0.0, 0.3223], ["H", 0.1667, 0.1667, 0.3223], ["H", 0.3333, 0.5, 0.3223], ["H", 0.5, 0.8333, 0.3223], ["H", 0.5, 0.3333, 0.3223], ["H", 0.6667, 0.6667, 0.3223], ["H", 0.8333, 0.0, 0.3223], ["H", 0.6667, 0.1667, 0.3223], ["H", 0.8333, 0.5, 0.3223], ["H", 0.0, 0.8333, 0.3223], ["H", 0.0, 0.3333, 0.3223], ["Si", 0.9971, 0.4973, 0.9998], ["Si", 0.1638, 0.8287, 0.0007], ["Si", 0.9985, 0.0037, 0.0007], ["Si", 0.17, 0.3377, 0.0006], ["Si", 0.3334, 0.6661, 0.0009], ["Si", 0.3249, 0.1628, 0.9988], ["Si", 0.4988, 0.5008, 0.0003], ["Si", 0.6642, 0.8371, 0.9996], ["Si", 0.4978, 0.0014, 0.0017], ["Si", 0.6648, 0.3364, 0.9977], ["Si", 0.832, 0.6693, 0.9985], ["Si", 0.8299, 0.1665, 0.0012], ["C", 0.1648, 0.6634, 0.0129], ["C", 0.3296, 0.9993, 0.0124], ["C", 0.1654, 0.1691, 0.0133], ["C", 0.3346, 0.5016, 0.0142], ["C", 0.4976, 0.8336, 0.0135], ["C", 0.4952, 0.331, 0.0113], ["C", 0.6651, 0.669, 0.0119], ["C", 0.8314, 0.9999, 0.0134], ["C", 0.665, 0.1704, 0.0133], ["C", 0.8325, 0.5018, 0.012], ["C", 0.9993, 0.8351, 0.0123], ["C", 0.9995, 0.3324, 0.0124], ["Si", 0.1662, 0.6657, 0.0519], ["Si", 0.3327, 0.0002, 0.0518], ["Si", 0.1668, 0.1674, 0.052], ["Si", 0.3338, 0.5002, 0.0524], ["Si", 0.4996, 0.8329, 0.0521], ["Si", 0.4988, 0.3324, 0.0512], ["Si", 0.6663, 0.6673, 0.0514], ["Si", 0.8328, 0.9995, 0.0521], ["Si", 0.6665, 0.1681, 0.0519], ["Si", 0.8331, 0.5002, 0.0512], ["Si", 0.9996, 0.8332, 0.0516], ["Si", 0.9998, 0.3329, 0.0518], ["C", 0.1667, 0.5, 0.0648], ["C", 0.3333, 0.8333, 0.0648], ["C", 0.1667, 1.0, 0.0648], ["C", 0.3333, 0.3333, 0.0648], ["C", 0.5, 0.6667, 0.0648], ["C", 0.5, 0.1667, 0.0648], ["C", 0.6667, 0.5, 0.0648], ["C", 0.8333, 0.8333, 0.0648], ["C", 0.6667, 1.0, 0.0648], ["C", 0.8333, 0.3333, 0.0648], ["C", 0.0, 0.6667, 0.0648], ["C", 0.0, 0.1667, 0.0648], ["Si", 0.1667, 0.5, 0.1038], ["Si", 0.3333, 0.8333, 0.1038], ["Si", 0.1667, 1.0, 0.1038], ["Si", 0.3333, 0.3333, 0.1038], ["Si", 0.5, 0.6667, 0.1038], ["Si", 0.5, 0.1667, 0.1038], ["Si", 0.6667, 0.5, 0.1038], ["Si", 0.8333, 0.8333, 0.1038], ["Si", 0.6667, 1.0, 0.1038], ["Si", 0.8333, 0.3333, 0.1038], ["Si", 0.0, 0.6667, 0.1038], ["Si", 0.0, 0.1667, 0.1038], ["C", 0.1667, 0.6667, 0.1168], ["C", 0.3333, 0.0, 0.1168], ["C", 0.1667, 0.1667, 0.1168], ["C", 0.3333, 0.5, 0.1168], ["C", 0.5, 0.8333, 0.1168], ["C", 0.5, 0.3333, 0.1168], ["C", 0.6667, 0.6667, 0.1168], ["C", 0.8333, 0.0, 0.1168], ["C", 0.6667, 0.1667, 0.1168], ["C", 0.8333, 0.5, 0.1168], ["C", 0.0, 0.8333, 0.1168], ["C", 0.0, 0.3333, 0.1168], ["Si", 0.1667, 0.6667, 0.1558], ["Si", 0.3333, 0.0, 0.1558], ["Si", 0.1667, 0.1667, 0.1558], ["Si", 0.3333, 0.5, 0.1558], ["Si", 0.5, 0.8333, 0.1558], ["Si", 0.5, 0.3333, 0.1558], ["Si", 0.6667, 0.6667, 0.1558], ["Si", 0.8333, 0.0, 0.1558], ["Si", 0.6667, 0.1667, 0.1558], ["Si", 0.8333, 0.5, 0.1558], ["Si", 0.0, 0.8333, 0.1558], ["Si", 0.0, 0.3333, 0.1558], ["C", 1.0, 0.5, 0.1686], ["C", 0.1667, 0.8333, 0.1686], ["C", 0.0, 0.0, 0.1686], ["C", 0.1667, 0.3333, 0.1686], ["C", 0.3333, 0.6667, 0.1686], ["C", 0.3333, 0.1667, 0.1686], ["C", 0.5, 0.5, 0.1686], ["C", 0.6667, 0.8333, 0.1686], ["C", 0.5, 1.0, 0.1686], ["C", 0.6667, 0.3333, 0.1686], ["C", 0.8333, 0.6667, 0.1686], ["C", 0.8333, 0.1667, 0.1686], ["Si", 1.0, 0.5, 0.2077], ["Si", 0.1667, 0.8333, 0.2077], ["Si", 0.0, 0.0, 0.2077], ["Si", 0.1667, 0.3333, 0.2077], ["Si", 0.3333, 0.6667, 0.2077], ["Si", 0.3333, 0.1667, 0.2077], ["Si", 0.5, 0.5, 0.2077], ["Si", 0.6667, 0.8333, 0.2077], ["Si", 0.5, 1.0, 0.2077], ["Si", 0.6667, 0.3333, 0.2077], ["Si", 0.8333, 0.6667, 0.2077], ["Si", 0.8333, 0.1667, 0.2077], ["C", 0.1667, 0.6667, 0.2207], ["C", 0.3333, 0.0, 0.2207], ["C", 0.1667, 0.1667, 0.2207], ["C", 0.3333, 0.5, 0.2207], ["C", 0.5, 0.8333, 0.2207], ["C", 0.5, 0.3333, 0.2207], ["C", 0.6667, 0.6667, 0.2207], ["C", 0.8333, 0.0, 0.2207], ["C", 0.6667, 0.1667, 0.2207], ["C", 0.8333, 0.5, 0.2207], ["C", 0.0, 0.8333, 0.2207], ["C", 0.0, 0.3333, 0.2207], ["H", 0.1667, 0.6667, 0.2427], ["H", 0.3333, 0.0, 0.2427], ["H", 0.1667, 0.1667, 0.2427], ["H", 0.3333, 0.5, 0.2427], ["H", 0.5, 0.8333, 0.2427], ["H", 0.5, 0.3333, 0.2427], ["H", 0.6667, 0.6667, 0.2427], ["H", 0.8333, 0.0, 0.2427], ["H", 0.6667, 0.1667, 0.2427], ["H", 0.8333, 0.5, 0.2427], ["H", 0.0, 0.8333, 0.2427], ["H", 0.0, 0.3333, 0.2427], ["O", 0.0657, 0.3235, 0.7445], ["O", 0.4008, 0.2499, 0.7347], ["O", 0.6626, 0.3509, 0.9646], ["O", 0.4594, 0.0937, 0.64], ["O", 0.2064, 0.7355, 0.8062], ["O", 0.2686, 0.8171, 0.9183], ["Si", 0.0603, 0.1775, 0.8954], ["O", 0.181, 0.8811, 0.8727], ["O", 0.7295, 0.5588, 0.8831], ["Si", 0.7058, 0.5073, 0.6767], ["Nd", 0.2439, 0.5394, 0.8287], ["O", 0.2244, 0.9062, 0.6459], ["Nd", 0.5578, 0.5898, 0.7319], ["O", 0.322, 0.3726, 0.6968], ["O", 0.0034, 0.4748, 0.814], ["O", 0.1266, 0.5789, 0.7625], ["Si", 0.4882, 0.8175, 0.6105], ["O", 0.0541, 0.0525, 0.8748], ["O", 0.4208, 0.9423, 0.6891], ["O", 0.0072, 0.0239, 0.967], ["Si", 0.872, 0.9628, 0.7953], ["O", 0.8475, 0.352, 0.9204], ["O", 0.7926, 0.1189, 0.7275], ["Nd", 0.7351, 0.3227, 0.8065], ["O", 0.1002, 0.683, 0.7071], ["O", 0.3908, 0.3185, 0.6336], ["O", 0.8998, 0.1372, 0.904], ["O", 0.8721, 0.1558, 0.6014], ["O", 0.2005, 0.3632, 0.9668], ["Si", 0.2746, 0.4882, 0.6819], ["O", 0.164, 0.8091, 0.9674], ["O", 0.5908, 0.1006, 0.8309], ["O", 0.1359, 0.4958, 0.9197], ["O", 0.3261, 0.1201, 0.5975], ["O", 0.8901, 0.3987, 0.721], ["Si", 0.1831, 0.1557, 0.8099], ["O", 0.3191, 0.9767, 0.7554], ["O", 0.0155, 0.1101, 0.8053], ["O", 0.339, 0.6479, 0.9669], ["O", 0.849, 0.676, 0.5994], ["O", 0.8246, 0.2742, 0.771], ["Si", 0.3401, 0.508, 0.9535], ["O", 0.9895, 0.9933, 0.5991], ["Si", 0.9383, 0.0748, 0.6217], ["Si", 0.2414, 0.3269, 0.6294], ["O", 0.2116, 0.3526, 0.5979], ["O", 0.5155, 0.1979, 0.782], ["O", 0.6545, 0.0511, 0.9238], ["Nd", 0.3258, 0.7883, 0.7251], ["O", 0.6599, 0.9338, 0.8627], ["Si", 0.3731, 0.3456, 0.8566], ["O", 0.9253, 0.618, 0.7809], ["Si", 0.3755, 0.1459, 0.762], ["O", 0.6757, 0.6077, 0.7735], ["Si", 0.2544, 0.5028, 0.8952], ["Si", 0.1943, 0.4685, 0.7596], ["O", 0.3249, 0.1255, 0.6842], ["Si", 0.1295, 0.7979, 0.9353], ["Si", 0.7061, 0.9647, 0.7441], ["Si", 0.2874, 0.8211, 0.8853], ["O", 0.6681, 0.4888, 0.644], ["O", 0.7744, 0.566, 0.824], ["Si", 0.6573, 0.0113, 0.9555], ["O", 0.707, 0.1914, 0.8787], ["Nd", 0.4327, 0.9386, 0.7964], ["O", 0.5352, 0.4084, 0.8452], ["Si", 0.0636, 0.6063, 0.7915], ["O", 0.1888, 0.8457, 0.5981], ["Si", 0.1883, 0.0328, 0.8634], ["Si", 0.5985, 0.0453, 0.8615], ["Si", 0.81, 0.6588, 0.7939], ["Si", 0.143, 0.0752, 0.9462], ["Si", 0.3634, 0.0142, 0.6675], ["O", 0.8067, 0.1487, 0.9676], ["O", 0.8315, 0.9663, 0.7637], ["O", 0.6299, 0.3346, 0.6007], ["O", 0.5114, 0.0012, 0.9681], ["O", 0.1928, 0.0344, 0.8297], ["O", 0.5264, 0.5108, 0.5982], ["O", 0.2605, 0.3005, 0.8303], ["O", 0.27, 0.4615, 0.6489], ["O", 0.7334, 0.9349, 0.8132], ["O", 0.3708, 0.4877, 0.8697], ["O", 0.9979, 0.4821, 0.9663], ["Nd", 0.7014, 0.5199, 0.9326], ["O", 0.8251, 0.6747, 0.9654], ["O", 0.2645, 0.6552, 0.8781], ["O", 0.1066, 0.9321, 0.928], ["O", 0.4838, 0.8191, 0.6424], ["O", 0.4632, 0.958, 0.5982], ["O", 0.5745, 0.3758, 0.6949], ["O", 0.2411, 0.4401, 0.7889], ["O", 0.6532, 0.8339, 0.7219], ["O", 0.1526, 0.1877, 0.9228], ["O", 0.6386, 0.8417, 0.597], ["O", 0.4398, 0.9522, 0.8752], ["Si", 0.5513, 0.4056, 0.6192], ["O", 0.2913, 0.141, 0.9648], ["Si", 0.8944, 0.2792, 0.7416], ["O", 0.7053, 0.6482, 0.6886], ["Si", 0.9972, 0.5183, 0.699], ["O", 0.3508, 0.6773, 0.5969], ["O", 0.3386, 0.5693, 0.7417], ["O", 0.1292, 0.339, 0.882], ["O", 0.6608, 0.8657, 0.9656], ["O", 0.8284, 0.9728, 0.6446], ["Si", 0.626, 0.8249, 0.8368], ["Nd", 0.6457, 0.8345, 0.673], ["Nd", 0.9987, 0.6686, 0.6288], ["O", 0.5574, 0.9262, 0.7599], ["O", 0.6611, 0.7017, 0.8458], ["O", 0.3696, 0.5187, 0.9204], ["O", 0.2576, 0.1653, 0.7809], ["O", 0.9001, 0.8295, 0.8011], ["O", 0.4867, 0.5064, 0.9655], ["O", 0.4046, 0.6446, 0.691], ["Si", 0.7823, 0.1881, 0.9074], ["O", 0.007, 0.5149, 0.6001], ["O", 0.1094, 0.462, 0.6878], ["Si", 0.3289, 0.9925, 0.6164], ["O", 0.0902, 0.1854, 0.6381], ["Si", 0.6822, 0.5646, 0.8524], ["Si", 0.997, 0.4864, 0.9333], ["Si", 0.3984, 0.2735, 0.7013], ["O", 0.9918, 0.6365, 0.9262], ["O", 0.8699, 0.5182, 0.6766], ["O", 0.4641, 0.7615, 0.825], ["O", 0.3282, 0.1933, 0.8729]]}, "definitions": "The barrier for holes is the channel's valence edge less the insulator's, and that for electrons is the insulator's conduction edge less the channel's. By our own rule, the glass's valence edge passes over one filled level for every 20 anions, which in oxides usually puts it 0.2 to 0.7 eV under the highest, and with nitrogen can put it further. Its conduction edge passes over up to as many empty levels that are spread over fewer than ten atoms.", "run_times": ["r²SCAN and HSE06 on the channel's crystal in our DFT code (8 atoms): 8 s on 16 vCPUs (Intel Xeon).", "melt, quench and vibrations of the glass with PET-MAD, 6 runs (116 atoms): 2,160 to 2,812 s each on 4 vCPUs (AMD EPYC).", "r²SCAN relaxation of the glass in our DFT code, 6 runs (116 atoms): 204 to 504 s each on 16 vCPUs (AMD EPYC, Intel Xeon).", "levels of the glass in our DFT code, once with HSE06 and twice with dielectric-dependent PBE0, 6 runs (116 atoms): 212 to 333 s each on 16 vCPUs (AMD EPYC).", "melt and quench of the insulator on the channel with PET-MAD, 10 runs (296 atoms): 753 to 2,595 s each on 16 vCPUs (AMD EPYC, Intel Xeon).", "r²SCAN relaxation of the stack in our DFT code, 10 runs (392 atoms): 276 to 676 s each on 16 vCPUs (AMD EPYC, Intel Xeon)."]}